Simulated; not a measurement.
{"formula": "Cu2Al2Te3Se", "space_group": "C2", "property": "point defect", "of": {"defect": "Mg on Cu's site"}, "method": {"name": "r²SCAN+rVV10 supercell at one k-point, searched from several starting structures in PBEsol, corrected for its size, and set against HSE06's band edges", "program": "VASP 6.6.1, with our DFT code for the band edges and the permittivity, and pydefect 0.10.1 for the correction", "known_error": "Twenty donors' levels were 0.15 eV from measured ones on average, but the seven deeper than 0.1 eV were 0.4 off and the worst 1.4; formation energies were 0.5 eV off for Schottky and Frenkel pairs, nearly all in halides, and a like calculation of neutral oxygen vacancies was 0.8 eV off."}, "notes": ["Charges from +1 to −1 were calculated, in a supercell of 48 atoms whose images lie 11.0 Å apart. There, at one mean-value k-point, away from Γ, VASP relaxed nine defect structures with PBEsol, and then, with r²SCAN+rVV10, the best at each charge that the defect held. A relaxation stops, often at its first step in the second functional, once it is predicted to gain under 4 meV more in the first or 8 meV in the second, and that gain is counted. One that runs out of steps may have up to 50 meV left. The size correction (after Kumagai and Oba) uses a static permittivity of 9.7 to 10.1 by axis.", "This Mg has its usual valence at a charge of +1, so at −1 the last electrons may be trapped on the host's atoms beside it, or lie in its own 3s shell. Only the nearest neighbours are listed, so longer bonds may be left out.", "The remaining notes are on the crystal's structure and ground state.", "r²SCAN+rVV10 puts Cu's and Ag's filled d levels too high, so such a compound's gap is typically 0.6 to 1.1 eV too narrow, and can close."], "values": {"host_band_gap_eV": 2.05, "stable_charges": [1, -1], "transition_levels": [{"charges": "+1/-1", "above_valence_band_eV": 1.9, "below_conduction_band_eV": 0.14}], "formation_energy_with_fermi_level_at_valence_band_top_eV": {"+1": 0.23, "-1": 4.04}, "formation_energy_with_fermi_level_in_mid_gap_eV": 1.26, "growth_for_these_energies": {"favours_the_defect": "most", "chemical_potentials_from_elements_at_0_K_eV": {"Mg": -2.17, "Cu": 0.0}, "in_equilibrium_with": ["the phases into which the crystal would decompose, in its place", "elemental Cu", "solid CuAlSe₂ from the Materials Project", "solid MgAl₂Se₄ (structure by analogy)"]}}, "structure": {"cell": {"a": 13.076, "b": 5.901, "c": 5.909, "beta": 116.39}, "sites": [["Cu", "4c", 0.1195, 0, 0.8569], ["Al", "4c", 0.1204, 0.474, 0.3827], ["Te", "2a", 0, 0.7421, 0], ["Te", "4c", 0.2498, 0.7359, 0.7594], ["Se", "2b", 0, 0.236, 0.5]], "relaxed_in": "r²SCAN+rVV10", "starting_structure": "a calculated one from the Open Quantum Materials Database"}, "ground_state": {"method": "r²SCAN+rVV10", "program": "our DFT code", "energy_above_hull_meV_per_atom": 13, "magnetic_order": "none"}, "notes_on_the_results": {"notes": ["Aligned by the mean electrostatic potential, HSE06's valence-band top lies 0.53 eV below r²SCAN+rVV10's, and its conduction-band bottom 0.10 eV above r²SCAN+rVV10's, whose gap is 1.42 eV with the supercell's settings. These values leave out spin–orbit coupling, which narrows the ground state's gap by 0.10 eV. Unless it is said below, a deep level stays put while those edges move, so its depth changes by that edge's shift.", "The level (+1/−1) takes more than one electron at once (negative U), and there the charge 0 lies 0.11 eV higher by a hydrogen-like estimate.", "At a charge of +1, it has 1 Se at 2.55 Å and 3 Te at 2.73 Å, where Cu had 1 Se at 2.43 Å and 3 Te at 2.57 Å. At a charge of −1, it has 1 Se at 2.56 Å, 3 Te at 2.72 to 2.94 Å and 2 Al at 3.02 to 3.06 Å, where Cu had 1 Se at 2.43 Å and 3 Te at 2.57 Å, and lies 0.4 Å off the site, and 2 Al atoms have moved 0.7 to 0.9 Å towards the defect's site.", "These energies put the crystal 13 meV per atom above its competing phases of other formulas, which is within the functional's error, so it is taken as level with them, which narrows the chemical potentials' range or fixes them."]}, "run_times": {"this_property": ["Our DFT code, r²SCAN single point, 2 runs (8 atoms): 12 s (48 k-points) and 21 s (200 k-points) on 4 vCPUs (AMD EPYC).", "Our DFT code, r²SCAN single point with band energies, 3 runs (8 atoms): from 11 s (48 k-points, bands at 20 k-points) to 24 s (48 k-points, bands at 106 k-points) on 4 vCPUs (AMD EPYC), summing to 57 s.", "Our DFT code, HSE06 single point with band energies (8 atoms, 75 k-points, bands at 3 k-points): 2.0 min on 16 vCPUs (AMD EPYC).", "Our DFT code, r²SCAN DFPT Γ-point phonons, permittivity and Born charges with their ground state (8 atoms, 128 k-points, further k-points of its own for the field's response): 1.7 min on 16 vCPUs (AMD EPYC).", "pydefect, finite-size charge corrections, 9 runs: 2 to 3 s each on 4 vCPUs (AMD EPYC), summing to 24 s.", "Its runs, timed or not, include those on the perfect crystal, and any on an element, but not those behind its hull of competing phases."]}}